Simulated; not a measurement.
{"material": "rutile TiO₂ with 1 C for Ti in 16 formula units, stress-free", "wanted": "its energy against competing phases", "series": ["rutile TiO₂ with 1 M for Ti in 16 formula units, stress-free: M changes", "rutile TiO₂ with n times 1 C for Ti, in the lowest arrangement found, stress-free: the share changes", "rutile TiO₂ with n times 1 C for Ti, with its cations in a quasi-random order, stress-free: the share changes"], "method": "Plane-wave PAW DFT in VASP 6.6.1 (a patched build, r10), at 0 K and without spin, in a neutral periodic cell, Ti₁₅CO₃₂. It has a cutoff of 600 eV, mostly the GW potentials, a correction for Pulay stress, and 8 k-points, moved a quarter of a step off Γ. The learned potential PET-MAD searched for distortions from 34 shaken starts, and PBEsol relaxed its lowest minimum. Each functional relaxed the atoms and the lattice itself, and went on downhill wherever a vibration at Γ was unstable, alone or with a strain, whose stiffness was taken from the learned potential. So only distortions with this cell's period were tried. Each other phase has its own search and relaxations, in a cell and on a k-mesh of its own. The α-PbO₂-type cell had no test of its vibrations in DFT. HSE06's energies are for the r²SCAN+rVV10 structures, as PBEsol's on a fine k-mesh plus the hybrid's change from it on a coarse one.", "definitions": "A formula unit is that of the undoped host, TiO₂, with its share of any added or missing atoms. Energies have no zero-point or thermal part, and no surfaces. A cell's framework is the bonds of the cations on Ti's sites, up to 1.3 times each one's mean length. The cell counts as its phase while it keeps most of the ideal framework's bonds, gains few others, and keeps roughly its shape, so it may be tilted, distorted, or rebuilt around a dopant. Coordinations are Hoppe's effective ones.", "known_errors": ["Against measurements, where the first method is judged by marks that were set beforehand.", "The enthalpy from undoped rutile to anatase, brookite and α-PbO₂-type TiO₂, in r²SCAN+rVV10, PBEsol, the LDA and HSE06: 3 changes are off by 169%, 287%, 240% and 305% of their mean size (mark 50%); the sign is right in 0, 0, 0 and 0 of 3 (mark 100%). That misses.", "Every method here puts undoped anatase, brookite and α-PbO₂-type TiO₂ below rutile, though all three are measured to lie above it.", "In four cases, finer k-meshes moved these energies by up to 1.5 meV per formula unit (6% of that difference), and HSE06's by up to 4 meV (1% of that one).", "A doped cell is one arrangement, and not an average over them. So the arrangement, and the cell's shape, can decide the sign of a change, and of a trend with the share.", "The learned potential slightly favours polar forms. Of the first 135 cells that were searched again from another seed, two ended lower, by 1 and 4 meV per formula unit. "], "the anatase phase's energy over the rutile one's, in meV per formula unit": {"r²SCAN+rVV10": 21.6, "PBEsol": -33.1, "LDA": -4.3, "HSE06": -58.9, "methods_agree_on_the_sign": "no"}, "the α-PbO₂-type phase's energy over the rutile one's, in meV per formula unit": {"r²SCAN+rVV10": -9.1, "PBEsol": -5.3, "LDA": -13.2, "HSE06": 9.1, "methods_agree_on_the_sign": "no"}, "changes": {"from": "rutile TiO₂, stress-free", "the anatase phase's energy over the rutile one's, in meV per formula unit": {"r²SCAN+rVV10": 25.9, "PBEsol": 29.7, "LDA": 30.3, "HSE06": 32.4, "methods_agree_on_the_sign": "yes"}, "the α-PbO₂-type phase's energy over the rutile one's, in meV per formula unit": {"r²SCAN+rVV10": 17.5, "PBEsol": 17.1, "LDA": 15.3, "HSE06": 15.3, "methods_agree_on_the_sign": "yes"}}, "each_phase_in_r²SCAN+rVV10": {"rutile": {"space_group": "Cm", "a_b_c_A": [4.608, 4.588, 2.947], "volume_per_formula_unit_A3": 31.15, "mean_bond_A_and_coordination": {"Ti": [1.94, 5.6], "C": [1.29, 3.0]}, "framework's_bonds": {"ideal": 96, "lost": 3, "new": 0}, "largest_shift_from_an_ideal_site_A": 1.12, "HSE06_gap_eV": 3.54}, "anatase": {"space_group": "P1", "a_b_c_A": [3.796, 3.769, 9.492], "volume_per_formula_unit_A3": 33.95, "mean_bond_A_and_coordination": {"Ti": [1.933, 5.6], "C": [1.283, 3.0]}, "framework's_bonds": {"ideal": 96, "lost": 3, "new": 0}, "largest_shift_from_an_ideal_site_A": 1.14, "HSE06_gap_eV": 3.68}, "α-PbO₂-type": {"space_group": "P1", "a_b_c_A": [4.564, 5.484, 4.884], "volume_per_formula_unit_A3": 30.56, "mean_bond_A_and_coordination": {"Ti": [1.933, 5.4], "C": [1.291, 3.0]}, "framework's_bonds": {"ideal": 96, "lost": 3, "new": 0}, "largest_shift_from_an_ideal_site_A": 1.16, "HSE06_gap_eV": 4.25}}, "run_times": ["a search with the learned potential PET-MAD, 4 runs (48 atoms): 168 to 382 s each on 16 vCPUs (AMD EPYC, Intel Xeon).", "PBEsol relaxation in VASP, 7 runs (48 atoms): 92 to 969 s each on 32 vCPUs (AMD EPYC, Intel Xeon).", "PBEsol forces on displaced atoms in VASP, 24 runs (48 atoms): 1,242 to 2,597 s each on 32 vCPUs (AMD EPYC, Intel Xeon).", "r²SCAN+rVV10 relaxation in VASP, 5 runs (48 atoms): 663 to 1,591 s each on 32 vCPUs (AMD EPYC, Intel Xeon).", "PBEsol permittivity and Born charges by perturbation theory in VASP, 3 runs (48 atoms): 2,297 to 3,576 s each on 32 vCPUs (AMD EPYC, Intel Xeon).", "r²SCAN+rVV10 forces on displaced atoms in VASP, 13 runs (48 atoms): 837 to 1,962 s each on 32 vCPUs (AMD EPYC, Intel Xeon).", "r²SCAN+rVV10 relaxation under constant forces in VASP, 2 runs (48 atoms): 1,938 to 2,331 s each on 32 vCPUs (AMD EPYC, Intel Xeon).", "r²SCAN+rVV10 levels on a fine mesh in VASP (48 atoms): 1,011 s on 32 vCPUs (AMD EPYC).", "PBEsol relaxation under constant forces in VASP (48 atoms): 1,106 s on 32 vCPUs (AMD EPYC).", "PBEsol levels on a fine mesh in VASP, 4 runs (48 atoms): 662 to 833 s each on 32 vCPUs (AMD EPYC, Intel Xeon).", "LDA relaxation in VASP, 3 runs (48 atoms): 206 to 1,012 s each on 32 vCPUs (AMD EPYC, Intel Xeon).", "LDA forces on displaced atoms in VASP, 9 runs (48 atoms): 205 to 1,751 s each on 32 vCPUs (AMD EPYC, Intel Xeon).", "LDA permittivity and Born charges by perturbation theory in VASP (48 atoms): 2,411 s on 32 vCPUs (AMD EPYC).", "LDA relaxation under constant forces in VASP (48 atoms): 670 s on 32 vCPUs (AMD EPYC).", "LDA levels on a fine mesh in VASP (48 atoms): 603 s on 32 vCPUs (AMD EPYC).", "HSE06 single point in VASP, 3 runs (48 atoms): 1,226 to 1,893 s each on 32 vCPUs (AMD EPYC).", "dielectric-dependent hybrid single point in VASP (48 atoms): 2,415 s on 32 vCPUs (AMD EPYC)."]}